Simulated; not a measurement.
{"material": "amorphous Ta₀.₇Si₀.₃O₂.₀₁N₀.₂₂ on GaN", "family": "amorphous insulators on GaN and silicon carbide", "design": {"channel": "GaN", "host": "Ta", "guest": "Si", "share": 0.3, "nitrogen": 0.1}, "what": "one cell of amorphous Ta₀.₇Si₀.₃O₂.₀₁N₀.₂₂", "formula": "Ta23N7O67Si10", "method": "Quenched from the melt with the learned potential PET-MAD, which also gave the vibrations, and relaxed with its cell in r²SCAN (our DFT code). The gap with vibrations is from one snapshot, so its difference from the gap at rest is noisy. A gap is at Γ. It passes over one filled level for every 20 anions, and up to as many empty ones that are spread over fewer than ten atoms. The optical permittivity is from r²SCAN in VASP.", "check_against_measurements": {"summary": "Barriers for holes were compared with 18 photoemission values from three groups, mostly of simple oxides on GaN. A change of insulator within one group's values was 0.63 eV off, against 1.03 eV for predicting no change, but among the metal oxides alone it was hardly better than predicting no change. Barriers for electrons failed the same check (1.6 eV off, no better than no change), and oxynitrides, the interface's own dipole and the other properties are unchecked.", "properties": {"barrier for holes": {"bar": "missed, with an error in a change of 0.63 eV, where 0.5 was allowed and predicting no change gives 1.03", "least_change_taken_as_resolved": "0.65 eV"}}, "failed": {"barrier for electrons": "an error in a change of 1.63 eV, against a bar of 0.50 and 1.60 for predicting no change"}}, "known_limit": "Against 12 measured cases on GaN and SiC, ten of this method's conduction edges were within about 0.8 eV, as often high as low. MgO's was about 3 eV too low, and that of an oxide of Al and Ti 1.5 eV too high. So a change in the barrier for electrons between insulators was no better than predicting none.", "caveats": ["By our own rule, a cell is partly crystallised if its cations' strongest Bragg peak is over half a perfect crystal's. Glassy ones have 0.15 to 0.4 of it, and some lie between.", "The hybrid's gaps of these glasses can miss those of real films by about 2 eV either way. Silica's is 9.9 eV against a measured 8.9 (Afanas'ev and Stesmans, 2000), and MgO's barriers on GaN are 2.3 eV for holes and 0.1 for electrons, against a measured 1.2 and 2.8 (Supardan and colleagues, 2019)."], "quench_ps": 13.8, "partly_crystallised": false, "density_g_cm3": 5.197, "optical_permittivity_zz": 3.302, "gap_ev": {"r2scan": 3.411, "hse06": 4.367, "dielectric_dependent_pbe0": 5.586, "dielectric_dependent_pbe0_with_vibrations": 5.482}, "cations": {"Si": {"anions_around": 4.0, "median_bond_angstrom": 1.617}, "Ta": {"anions_around": 5.391, "median_bond_angstrom": 1.948}}, "largest_force_left_ev_angstrom": 0.064, "structure_from_learned_potential": {"lattice_angstrom": [[12.125, 0.0, 0.0], [0.0, 12.125, 0.0], [0.0, 0.0, 12.125]], "sites_fractional": [["O", 0.2852, 0.9014, 0.1204], ["O", 0.8562, 0.1377, 0.5281], ["O", 0.2284, 0.7543, 0.6907], ["O", 0.2451, 0.6911, 0.3788], ["Si", 0.8896, 0.3436, 0.2589], ["Si", 0.4973, 0.1118, 0.6127], ["Si", 0.2739, 0.7747, 0.0795], ["Ta", 0.6873, 0.1684, 0.226], ["Ta", 0.3704, 0.1723, 0.986], ["Ta", 0.1997, 0.4322, 0.7072], ["O", 0.3551, 0.4368, 0.665], ["O", 0.6002, 0.1756, 0.841], ["O", 0.5805, 0.5736, 0.8863], ["O", 0.3903, 0.7086, 0.0669], ["O", 0.7529, 0.9323, 0.485], ["O", 0.1518, 0.8711, 0.2967], ["O", 0.0511, 0.118, 0.8539], ["Ta", 0.5135, 0.6865, 0.9723], ["O", 0.2222, 0.1458, 0.6352], ["O", 0.203, 0.7058, 0.1666], ["O", 0.7807, 0.2923, 0.1976], ["O", 0.4681, 0.22, 0.6859], ["O", 0.3433, 0.0906, 0.8421], ["Ta", 0.7285, 0.777, 0.4517], ["O", 0.2114, 0.7634, 0.9591], ["N", 0.2216, 0.0836, 0.3947], ["O", 0.8147, 0.1815, 0.8617], ["O", 0.97, 0.2075, 0.6883], ["O", 0.8044, 0.115, 0.3202], ["N", 0.6095, 0.0456, 0.3327], ["O", 0.4096, 0.2827, 0.0986], ["O", 0.8595, 0.692, 0.1769], ["Ta", 0.9535, 0.2446, 0.8507], ["Ta", 0.5454, 0.9095, 0.3114], ["Ta", 0.7135, 0.0843, 0.7836], ["O", 0.5727, 0.81, 0.4348], ["O", 0.6728, 0.0859, 0.0965], ["N", 0.2141, 0.18, 0.9844], ["O", 0.1653, 0.9683, 0.757], ["Ta", 0.7289, 0.0856, 0.4535], ["O", 0.9942, 0.2782, 0.21], ["Ta", 0.9623, 0.3923, 0.5153], ["O", 0.9741, 0.8227, 0.6745], ["O", 0.3941, 0.6187, 0.5491], ["O", 0.5485, 0.8266, 0.9365], ["O", 0.2118, 0.3015, 0.1848], ["O", 0.7472, 0.5217, 0.7697], ["Ta", 0.5989, 0.9623, 0.0216], ["Si", 0.1568, 0.7376, 0.2871], ["O", 0.5523, 0.8827, 0.1541], ["O", 0.8431, 0.0256, 0.7097], ["Ta", 0.2383, 0.9961, 0.2437], ["Si", 0.3372, 0.2558, 0.2071], ["O", 0.0322, 0.0261, 0.5785], ["O", 0.8986, 0.4788, 0.2453], ["Ta", 0.9349, 0.7007, 0.582], ["Ta", 0.1049, 0.2176, 0.1098], ["O", 0.1162, 0.075, 0.1749], ["Ta", 0.506, 0.28, 0.4157], ["O", 0.5893, 0.3774, 0.7866], ["O", 0.0445, 0.6696, 0.2974], ["Ta", 0.2499, 0.683, 0.8307], ["O", 0.6194, 0.6667, 0.0903], ["O", 0.4721, 0.0464, 0.0113], ["N", 0.0758, 0.2814, 0.4766], ["O", 0.3971, 0.6683, 0.8508], ["Ta", 0.1319, 0.147, 0.5106], ["Si", 0.5154, 0.2699, 0.7999], ["O", 0.0921, 0.7352, 0.5383], ["O", 0.5519, 0.5455, 0.6665], ["Si", 0.4486, 0.5023, 0.5929], ["O", 0.7114, 0.8389, 0.2865], ["N", 0.445, 0.1501, 0.4848], ["O", 0.7457, 0.6395, 0.363], ["Ta", 0.2446, 0.6704, 0.5319], ["Si", 0.9247, 0.0958, 0.6328], ["O", 0.1965, 0.5359, 0.562], ["Si", 0.6162, 0.5066, 0.7765], ["Ta", 0.8984, 0.6175, 0.3176], ["Ta", 0.7273, 0.7633, 0.1527], ["O", 0.1891, 0.2948, 0.7838], ["O", 0.65, 0.2264, 0.464], ["O", 0.9529, 0.5467, 0.467], ["O", 0.4301, 0.9959, 0.6174], ["Ta", 0.2005, 0.1342, 0.8057], ["O", 0.8979, 0.7558, 0.4308], ["O", 0.4201, 0.2876, 0.8891], ["Ta", 0.345, 0.0103, 0.4751], ["O", 0.632, 0.0841, 0.6359], ["N", 0.3868, 0.9395, 0.3419], ["O", 0.0051, 0.2707, 0.9953], ["O", 0.8428, 0.3984, 0.6177], ["Si", 0.8636, 0.4755, 0.7269], ["O", 0.0588, 0.4173, 0.644], ["O", 0.8776, 0.338, 0.3924], ["O", 0.234, 0.9065, 0.5369], ["O", 0.3326, 0.1198, 0.1915], ["O", 0.3749, 0.3007, 0.3254], ["O", 0.7734, 0.7213, 0.5906], ["O", 0.5697, 0.2586, 0.2676], ["Ta", 0.1202, 0.8839, 0.6422], ["O", 0.4907, 0.4153, 0.4972], ["O", 0.9307, 0.5883, 0.6911], ["O", 0.6785, 0.9751, 0.8771], ["O", 0.7457, 0.8719, 0.0526], ["O", 0.9212, 0.3974, 0.8195], ["N", 0.1892, 0.5434, 0.8152]]}, "structure_after_r2scan": {"lattice_angstrom": [[12.421, 0.203, -0.26], [0.203, 11.729, -0.372], [-0.26, -0.372, 12.33]], "sites_fractional": [["O", 0.2877, 0.8887, 0.1278], ["O", 0.8545, 0.1374, 0.5258], ["O", 0.2311, 0.7509, 0.6864], ["O", 0.2474, 0.6829, 0.381], ["Si", 0.8977, 0.3449, 0.2489], ["Si", 0.491, 0.1025, 0.6243], ["Si", 0.2783, 0.7572, 0.0835], ["Ta", 0.6886, 0.1893, 0.2263], ["Ta", 0.3767, 0.1811, 0.9739], ["Ta", 0.2004, 0.429, 0.697], ["O", 0.3555, 0.4376, 0.6732], ["O", 0.6039, 0.177, 0.8552], ["O", 0.5943, 0.5705, 0.8923], ["O", 0.395, 0.6921, 0.0715], ["O", 0.7413, 0.941, 0.489], ["O", 0.1557, 0.8673, 0.2921], ["O", 0.0537, 0.1253, 0.8556], ["Ta", 0.5156, 0.6785, 0.9801], ["O", 0.2099, 0.1409, 0.6338], ["O", 0.2125, 0.688, 0.1666], ["O", 0.7893, 0.2945, 0.1841], ["O", 0.4636, 0.2171, 0.6993], ["O", 0.342, 0.0996, 0.8307], ["Ta", 0.7253, 0.7847, 0.4361], ["O", 0.2167, 0.7533, 0.9627], ["N", 0.2175, 0.0807, 0.3955], ["O", 0.8164, 0.1841, 0.8667], ["O", 0.9597, 0.2076, 0.697], ["O", 0.7959, 0.1256, 0.3203], ["N", 0.5968, 0.0726, 0.3342], ["O", 0.4139, 0.2699, 0.1091], ["O", 0.8758, 0.7044, 0.1726], ["Ta", 0.9487, 0.2508, 0.855], ["Ta", 0.5404, 0.9257, 0.305], ["Ta", 0.7118, 0.0781, 0.7923], ["O", 0.5746, 0.8081, 0.4124], ["O", 0.6591, 0.0967, 0.1002], ["N", 0.2223, 0.1877, 0.9817], ["O", 0.1656, 0.9661, 0.7582], ["Ta", 0.7244, 0.0945, 0.4485], ["O", 0.003, 0.2766, 0.2058], ["Ta", 0.9592, 0.3915, 0.5105], ["O", 0.9734, 0.8252, 0.6665], ["O", 0.3879, 0.6189, 0.5609], ["O", 0.5424, 0.8208, 0.9425], ["O", 0.2197, 0.3024, 0.1871], ["O", 0.7456, 0.5242, 0.7592], ["Ta", 0.5985, 0.963, 0.0211], ["Si", 0.1668, 0.7297, 0.2839], ["O", 0.5388, 0.9021, 0.1536], ["O", 0.8349, 0.0273, 0.7049], ["Ta", 0.2374, 0.9945, 0.2434], ["Si", 0.3414, 0.2468, 0.2106], ["O", 0.0212, 0.0183, 0.5816], ["O", 0.9059, 0.4825, 0.2364], ["Ta", 0.9297, 0.6986, 0.5747], ["Ta", 0.1137, 0.2214, 0.1034], ["O", 0.1244, 0.0743, 0.1612], ["Ta", 0.5098, 0.2699, 0.4269], ["O", 0.598, 0.373, 0.7842], ["O", 0.0553, 0.6659, 0.2948], ["Ta", 0.2574, 0.6853, 0.8273], ["O", 0.6216, 0.6671, 0.1001], ["O", 0.4695, 0.0476, 0.9983], ["N", 0.0614, 0.2656, 0.4797], ["O", 0.3996, 0.6551, 0.8565], ["Ta", 0.1196, 0.1275, 0.5102], ["Si", 0.5208, 0.2728, 0.8084], ["O", 0.0898, 0.7215, 0.5396], ["O", 0.5462, 0.5476, 0.6769], ["Si", 0.443, 0.5012, 0.6051], ["O", 0.7109, 0.866, 0.2847], ["N", 0.4458, 0.1411, 0.4958], ["O", 0.7489, 0.6579, 0.3212], ["Ta", 0.2386, 0.6548, 0.5286], ["Si", 0.9151, 0.0942, 0.6337], ["O", 0.2038, 0.5109, 0.5423], ["Si", 0.6211, 0.5056, 0.7771], ["Ta", 0.9112, 0.6291, 0.3078], ["Ta", 0.7329, 0.7586, 0.1661], ["O", 0.1887, 0.2991, 0.7799], ["O", 0.6479, 0.2276, 0.5009], ["O", 0.9494, 0.5516, 0.4607], ["O", 0.4188, 0.9889, 0.6213], ["Ta", 0.1966, 0.1363, 0.8037], ["O", 0.8973, 0.7618, 0.4253], ["O", 0.4311, 0.3034, 0.8972], ["Ta", 0.3407, 0.0099, 0.478], ["O", 0.619, 0.0693, 0.658], ["N", 0.3872, 0.9385, 0.3458], ["O", 0.011, 0.2847, 0.9967], ["O", 0.8457, 0.3958, 0.6089], ["Si", 0.8618, 0.4788, 0.7202], ["O", 0.0585, 0.4283, 0.6349], ["O", 0.8811, 0.3426, 0.3785], ["O", 0.2183, 0.911, 0.5347], ["O", 0.335, 0.1086, 0.2033], ["O", 0.3872, 0.2899, 0.3289], ["O", 0.771, 0.7166, 0.5663], ["O", 0.5937, 0.2934, 0.2951], ["Ta", 0.1199, 0.8779, 0.6389], ["O", 0.4848, 0.4084, 0.5096], ["O", 0.9208, 0.5939, 0.6854], ["O", 0.6822, 0.9703, 0.8857], ["O", 0.7313, 0.8671, 0.0658], ["O", 0.9207, 0.4064, 0.815], ["N", 0.1898, 0.548, 0.804]]}, "run_times": ["r²SCAN and HSE06 on the channel's crystal in our DFT code (4 atoms): 11 s on 16 vCPUs (Intel Xeon).", "melt, quench and vibrations of the glass with PET-MAD, 6 runs (107 atoms): 1,890 to 1,976 s each on 4 vCPUs (AMD EPYC).", "r²SCAN relaxation of the glass in our DFT code, 6 runs (107 atoms): 198 to 569 s each on 16 vCPUs (Intel Xeon).", "levels of the glass in our DFT code, once with HSE06 and twice with dielectric-dependent PBE0, 6 runs (107 atoms): 287 to 673 s each on 16 vCPUs (Intel Xeon).", "melt and quench of the insulator on the channel with PET-MAD, 10 runs (283 atoms): 1,094 to 1,608 s each on 16 vCPUs (AMD EPYC).", "r²SCAN relaxation of the stack in our DFT code, 10 runs (373 atoms): 420 to 761 s each on 16 vCPUs (Intel Xeon)."]}